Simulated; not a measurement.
{"formula": "AgZn2WO6", "space_group": "P2_1/c", "property": "orbital make-up of the electronic states", "method": {"name": "r²SCAN, with Löwdin's projections of the states", "program": "our DFT code", "known_error": "In our tests on 61 crystals, our DFT code and VASP agreed within 0.05 eV on a centre and 1 point on a share nine times in ten, but another choice of orbitals often changes a share by 10 to 60% of itself, and typically moves a centre by 0.1 eV, or by 0.3 for an early metal's d and 0.7 for a metal's p."}, "notes": ["Our DFT code projects the states on free atoms' orbitals, made orthogonal by Löwdin's method, and our own script averages over energy, so counts and shares are approximate.", "A shell's centre is the mean energy of the middle 80% of its filled states, over all its element's atoms, and its marks are the means around their 10% and 90% points. Its count includes its share of the bonds, so a formally empty shell has one too.", "What a shell has below the lowest energy that is counted, as in the 2s bands of N, O and F, is left out, so its count can be short.", "In our tests against measurement (in arXiv:1505.05245 and arXiv:2007.11150), r²SCAN put the d states of Zn and Cd 1.6 to 3.2 eV too high.", "Energies are from the valence-band top, and states are counted down to −12 eV, or −17 for Zn 3d. A shell may have gaps between its marks, so its centre is a mean and needn't be a level. Weight in a distant band can pull a mark far out, and the centre too.", "The shares of the highest filled and the lowest empty state are means over any states that are degenerate with them. Those within 0.3 eV can differ, since a flatter band nearby can outweigh that state.", "The rest of the states lies in shells that aren't named, such as most elements' outer s, or in no orbital, as between the atoms. Most metals' empty p shells aren't projected on, so their neighbours' counts and shares take in part of that weight.", "These states are calculated without spin–orbit coupling, which would split W 5d.", "The remaining notes are on the crystal's structure and ground state.", "r²SCAN can choose the wrong magnetic order, or give one to a crystal that really has none."], "caution": "The crystal's structure or ground state is in some doubt; see the notes after the results.", "values": {"filled_shells": {"Ag 4d": {"electrons_per_atom": 9.4, "centre_eV": -3.15, "lower_mark_eV": -5.4, "upper_mark_eV": -1.2}, "Zn 3d": {"electrons_per_atom": 9.9, "centre_eV": -4.99, "lower_mark_eV": -6.1, "upper_mark_eV": -2.9}, "W 5d": {"electrons_per_atom": 3.0, "centre_eV": -4.93, "lower_mark_eV": -6.7, "upper_mark_eV": -2.2}, "O 2p": {"electrons_per_atom": 5.0, "centre_eV": -3.24, "lower_mark_eV": -6.2, "upper_mark_eV": -0.9}}, "shares_within_0.3_eV_of_the_valence_band_top_percent": {"O 2p": 64, "Ag 4d": 27, "Zn 3d": 2, "W 5d": 2, "the rest": 5}, "shares_within_0.3_eV_of_the_conduction_band_bottom_percent": {"O 2p": 49, "Ag 4d": 39, "W 5d": 5, "Zn 3d": 1, "the rest": 6}, "shares_of_the_highest_filled_state_percent": {"O 2p": 65, "Ag 4d": 28, "Zn 3d": 2, "W 5d": 1, "the rest": 4}, "shares_of_the_lowest_empty_state_percent": {"O 2p": 45, "Ag 4d": 38, "W 5d": 9, "Zn 3d": 1, "the rest": 6}}, "structure": {"cell": {"a": 5.199, "b": 5.17, "c": 9.697, "beta": 119.71}, "sites": [["Ag", "2a", 0, 0, 0], ["Zn", "4e", 0.2158, 0.0154, 0.7372], ["W", "2d", 0.5, 0, 0.5], ["O", "4e", 0.1715, 0.1302, 0.3004], ["O", "4e", 0.2318, 0.6579, 0.0542], ["O", "4e", 0.467, 0.1957, 0.1015]], "relaxed_in": "r²SCAN", "starting_structure": "a calculated one from the Materials Project"}, "ground_state": {"method": "r²SCAN", "program": "our DFT code", "energy_above_hull_meV_per_atom": 105, "magnetic_order": "antiferromagnetic"}, "notes_on_the_results": {"notes": ["The remaining notes are on the crystal's structure and ground state.", "Another structure of this formula, one from the Materials Project in space group C2/m, lies 15 meV per atom below the crystal.", "Without a U, the gap in r²SCAN of a compound with moments on an open d shell can be several times too narrow."]}, "run_times": {"this_property": ["Our DFT code, r²SCAN single point with density of states (40 atoms, 96 k-points, 462-point k-mesh for the density of states, spin-polarised): 3.5 min on 16 vCPUs (AMD EPYC)."]}}